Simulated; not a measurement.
{"formula": "NiIn2S4", "space_group": "Imma", "property": "surface energy and band edges", "of": {"face": "(0 0 1)", "terminations": ["half a plane of In, with 2 S at 1.21 Å beneath it as cut", "half a plane of In, with Ni2S4 at 1.22 Å beneath it as cut"]}, "method": {"name": "r²SCAN on a slab, with HSE06 for the band edges that are marked so", "program": "dft"}, "notes": ["The cut leaves half of one plane on each side, and a face that ends in a whole plane can have very different values.", "The cut breaks 7.2 In–S (2.49 to 2.59 Å) and 3.6 Ni–S (2.43 Å) bonds per nm², for the two new faces together.", "The slab's two sides differ, so its energy and stress are their means, and any pair of numbers is in the order of the terminations.", "The slab is bare and stoichiometric. A learned potential (PET-OMat) chose its cut and starting positions, from which r²SCAN relaxed it, with its middle held.", "The remaining notes are on the crystal's structure and ground state.", "r²SCAN can choose the wrong magnetic order, or give one to a crystal that really has none."], "caution": "Some of these results are doubtful; see the notes after them.", "structure": {"cell": {"a": 7.426, "b": 7.523, "c": 10.489}, "sites": [["Ni", "4c", 0.25, 0.25, 0.25], ["In", "4a", 0, 0, 0], ["In", "4e", 0, 0.25, 0.6332], ["S", "8h", 0, 0.0349, 0.2458], ["S", "8i", 0.2407, 0.25, 0.018]], "relaxed_in": "r²SCAN", "starting_structure": "a calculated one from the Materials Project", "slab": {"atoms": 112, "thickness_A": 21.0, "surface_cell": {"a": 7.52, "b": 14.85, "gamma": 90.0}}}, "values": {"mean_surface_energy_J_per_m2": null, "ionisation_energy_eV": null, "electron_affinity_eV": null}, "ground_state": {"method": "r²SCAN", "program": "dft", "energy_above_hull_meV_per_atom": 0, "magnetic_order": "antiferromagnetic"}, "notes_on_the_results": {"notes": ["The slab, or the cell that it's set against, may not have kept the crystal's state of spins and orbitals, since the slab has under a quarter of that cell's gap. So its figures are unreliable, and none is given as a value.", "The remaining notes are on the crystal's structure and ground state.", "Without a U, the gap in r²SCAN of a compound with moments on an open d shell can be several times too narrow."], "on_the_method": {"known_error": "None applies, since it gives no value."}}, "run_times": {"this_property": ["The learned potential PET-OMat, first guess at the structure, which DFT may not use (28 atoms): 13 s on 4 vCPUs (AMD EPYC).", "The learned potential PET-OMat, screening and relaxations of candidate slabs, 4 runs: from 80 s (at most 96 atoms, 1 face) to 8.0 min (at most 200 atoms, 5 faces) on 16 vCPUs (AMD EPYC), summing to 14 min.", "r²SCAN relaxation in a fixed cell, 11 runs (spin-polarised, cell with vacuum): from 54 s (56 atoms, 6 k-points, 5 steps) to 22 min (112 atoms, 15 k-points, 7 steps) on 16 vCPUs (Intel Xeon), summing to 69 min.", "r²SCAN single point, 22 runs (spin-polarised): from 11 s (28 atoms, 3×3×3 k-mesh) to 12 min (112 atoms, 6 k-points, cell with vacuum) on 16 vCPUs, summing to 60 min.", "r²SCAN single point, 2 runs (112 atoms, 32 k-points, spin-polarised, cell with vacuum): 9.9 to 10 min each on 32 vCPUs.", "r²SCAN single point with band energies, 3 runs (84 atoms, spin-polarised, cell with vacuum): from 6.9 min (9 k-points, bands at 12 k-points) to 13 min (40 k-points, bands at 17 k-points) on 16 vCPUs (Intel Xeon), summing to 31 min.", "r²SCAN single point with band energies (28 atoms, 18 k-points, bands at 1 k-point, spin-polarised): 16 s on 4 vCPUs (AMD EPYC).", "HSE06 single point with band energies (28 atoms, 18 k-points, bands at 4 k-points, spin-polarised): 60 s on 32 vCPUs (Intel Xeon).", "HSE06 single point, 4 runs (56 atoms, spin-polarised, cell with vacuum): from 9.9 min (4 k-points) to 32 min (6 k-points) on 16 vCPUs (Intel Xeon), summing to 81 min.", "Together these used 79 vCPU-hours.", "These runs were for 5 cuts of its faces together."]}}